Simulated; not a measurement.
{"formula": "Sr2MgOsO6", "space_group": "I4/m", "property": "magnetic ground state among collinear orders", "method": {"name": "r²SCAN", "program": "dft", "known_error": "On oxides and halides that come out as metals without a U in our tests, it told rightly whether a magnet has a net moment or is an antiferromagnet in 25 of 44, and gave moments to 32 of 38 that have no magnetic order. Its competing phases and elements may have used one too. Put on one zero, their energies agreed within 0.13 meV per atom in nine of ten, but about one magnetic run in fifty ended in another state."}, "notes": ["The moments are spins alone, and a site's is that within a sphere whose radius is about 0.4 of its atom's shortest bond. That holds only a third to three quarters of a 4d or 5d ion's spin.", "A label such as O1 counts that element's sites, in the structure's order.", "The values with spin–orbit coupling rest on a further run, with no atom moved and the spins started along c. All the others leave it out.", "The polarisation is averaged over about 0.1 eV.", "Without a U, r²SCAN can turn an insulating oxide or halide with moments into a metal.", "The magnetic orders were compared without spin–orbit coupling, which is strong on Os, and can change which is lowest.", "r²SCAN can give a metal moments that are too large, or that the real one lacks, and can choose the wrong order."], "caution": "Some of these results are doubtful; see the notes after them.", "values": {"magnetic_order": "ferromagnetic", "kind_of_order_is_decided_in_this_method": true, "net_moment_μB_per_formula_unit": 2.0, "magnetisation_T": 0.19, "site_moments_μB": {"Os": 0.9, "O1": 0.08, "O2": 0.07}, "spin_polarisation_at_fermi_level_percent": 100, "whole_band_gap_of_the_insulating_spin_eV": 1.91, "with_spin_orbit": {"sizes_of_spin_moments_μB": {"Os": 0.85}, "net_spin_moment_μB_per_formula_unit": 1.91}, "without_it_on_the_same_k_points": {"sizes_of_spin_moments_μB": {"Os": 0.9}, "net_spin_moment_μB_per_formula_unit": 2.0}, "list_of_orders": [{"order": "parallel spins", "energy_meV_per_magnetic_atom": 0}, {"order": "spins opposed in 1/4 of the Os–Os pairs at 5.55 Å and 1/4 at 5.58 Å", "energy_meV_per_magnetic_atom": 14.8}, {"order": "spins opposed in half of the Os–Os pairs at 5.55 Å and half at 5.58 Å", "energy_meV_per_magnetic_atom": 34}, {"order": "spins opposed in none of the Os–Os pairs at 5.55 Å and all at 5.58 Å", "energy_meV_per_magnetic_atom": 63}, {"order": "spins opposed in all of the Os–Os pairs at 5.55 Å and half at 5.58 Å", "energy_meV_per_magnetic_atom": 64}]}, "structure": {"cell": {"a": 5.548, "c": 7.934}, "sites": [["Sr", "4d", 0, 0.5, 0.25], ["Mg", "2a", 0, 0, 0], ["Os", "2b", 0, 0, 0.5], ["O", "4e", 0, 0, 0.258], ["O", "8h", 0.2286, 0.2873, 0]], "relaxed_in": "r²SCAN", "starting_structure": "a calculated one from the Materials Project"}, "measured": ["The measured magnetic order is antiferromagnetic, at low temperature (quoted by Wakabayashi et al., Nature Communications, 2019).", "A real order can be non-collinear, or repeat over a longer distance than any of the few arrangements that are calculated."], "ground_state": {"method": "r²SCAN", "program": "dft", "energy_above_hull_meV_per_atom": 0}, "notes_on_the_results": {"notes": ["By their coarse meshes of k-points, the list's energies can be several meV off.", "This is the lowest state found from eight collinear starts. The list's distances and energies, per Os, are from rougher runs with fewer k-points, on the structure relaxed from parallel spins. With the two compared states relaxed and with the full k-points, the best other state of short period lies 32 meV per Os higher. An order that turns over less often, as with two layers up and two down, lies closer to parallel spins, at +12.2 meV per Os with the full k-points, but isn't counted as the best other state. The list leaves out the state without moments, which lies at +329.", "The Os ions lie on a symmetry axis and, by a rough count from the net moment, may have their d level partly filled. Uniform strains that split it led to no clearly lower state, but no run started from a Jahn–Teller distortion that alternates from ion to ion. So r²SCAN could have missed a gap that needs such a distortion, or an order of the orbitals or charges.", "It is a half-metal, with its gap in the minority spin."]}}